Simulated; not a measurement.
{"formula": "Cs2PaI4Br2", "space_group": "C2/m", "property": "altermagnetism and spin splitting", "method": {"name": "r²SCAN+rVV10", "program": "dft", "known_error": "Its classing of a given order agreed with a second analysis for all 137 antiferromagnets in our tests, so it is as sure as the calculated order and structure."}, "notes": ["These values belong to the calculated collinear order, which may well not be the real one, and another order would have others.", "The values leave out spin–orbit coupling.", "The remaining notes are on the crystal's structure and ground state.", "Few compounds of Pa have been made, so a missing competing phase is likelier than usual.", "A partly filled 5f shell has several states in r²SCAN, and a calculation can end in one that is up to 0.1 eV per atom above the lowest, with another gap and another ranking of the magnetic orders.", "The moments on protactinium are the spins alone, without the orbital moment, which opposes the spin and is usually as large or larger. The real moments on protactinium, and their order, may be quite different, or they may vanish.", "r²SCAN puts the filled 5f levels of protactinium too high and the empty ones too low, so the real gap may be much wider than r²SCAN's, as it was by 1.5 to 2 eV in our tests of three dioxides.", "With spin–orbit coupling a gap in r²SCAN+rVV10 is usually too narrow, so it needn't be nearer the real one than the gap without.", "r²SCAN+rVV10 can choose the wrong magnetic order, or give one to a crystal that really has none."], "caution": "The crystal's structure or ground state is in some doubt; see the notes after the results.", "values": {"is_altermagnet": false, "largest_spin_moment_within_a_sphere_μB": 0.98}, "structure": {"cell": {"a": 13.787, "b": 8.392, "c": 6.752, "beta": 95.22}, "sites": [["Cs", "4i", 0.3396, 0, 0.7258], ["Pa", "2a", 0, 0, 0], ["I", "8j", 0.0985, 0.2575, 0.7729], ["Br", "4i", 0.1578, 0, 0.2832]], "relaxed_in": "r²SCAN+rVV10", "starting_structure": "a calculated one from the Alexandria database"}, "ground_state": {"method": "r²SCAN+rVV10", "program": "dft", "energy_above_hull_meV_per_atom": 9, "magnetic_order": "antiferromagnetic", "kind_of_order_is_decided_in_this_method": false}, "notes_on_the_results": {"notes": ["In the calculated order, spins are opposed in all of the Pa–Pa pairs at 6.75 Å and in half at 8.07 Å. The real crystal's pattern can be another.", "It isn't an altermagnet, since a translation takes one spin's atoms to the other's, which makes the two spins' bands the same at every k-point. None of the orders that were searched is one.", "The remaining notes are on the crystal's structure and ground state.", "The magnetic order is undecided, since the lowest states are too close to rank with confidence.", "The gap depends on the order: in r²SCAN+rVV10 and on the same k-points, another state, with a net moment of 1.0 μB per formula unit, has a gap that is 0.06 eV narrower."]}}